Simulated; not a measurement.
{"formula": "La2Pd4GaSn", "space_group": "P-3m1", "property": "barrier to an atom's migration", "of": {"atom": "Pd", "mechanism": "vacancy", "path": "the easiest"}, "method": {"name": "r²SCAN in a supercell, on paths from nudged elastic bands in the learned potential PET-MAD", "program": "The DFT code, with UPET 0.3.1 and ASE 3.30 for the paths", "known_error": "For vacancies in eight pure metals in our tests, plain r²SCAN missed measured barriers by 0.12 eV on average."}, "notes": ["The barrier is the least energy, above the lowest form of one isolated vacancy, at which the hops that were found join into an endless path. The energy to make the vacancy, its binding to other defects, and zero-point motion are left out.", "The supercell has 72 atoms and repeats every 12.4 Å, with the crystal's lattice held. The vacancy is neutral, since the crystal is a metal.", "The potential's own figures and the size corrections come from structures that the learned potential PET-MAD relaxed and DFT didn't. The potential was trained on r²SCAN.", "Each energy has its own size correction, for the strain between the defect and its periodic copies, which the potential finds in a cell of 288 atoms.", "An element's sites are numbered in the order in which the structure lists them.", "The search follows a limited number of forms and hops, and can miss a lower path.", "Fixed settings of the search for hops, unless a run says otherwise: BFGS relaxes the defect's forms to 0.015 eV/Å or for 150 steps, whichever comes first. Each hop is first relaxed halfway along, in up to 5 of the roomiest ways past the atoms in between. Only hops that may bear on a barrier, and a few more, get a band, by one of those ways. Another way gets one only if its middle lies below that band's top, so a lower way can be missed. A band starts with 5 to 9 images between its ends, and has springs of 1 eV/Å² and the improved tangent. FIRE moves it to 0.3 eV/Å or for 25 steps, and then, with its top image climbing and looser limits for the others, to 0.04 eV/Å or for 80 steps. A band that passes a resting place is split there. A top image that hasn't settled is then moved on its own, by BFGS. A hop is given up if its ends relax to other places, if over 0.12 eV/Å is left on its top image, or if an atom jumps over 2.2 Å between images. In a larger cell BFGS relaxes each form and saddle to 0.01 eV/Å or for 110 steps, with a saddle kept from moving along its unstable mode, or along its band if none is found. It counts as lost there if its fastest atom's distance to one of its 4 nearest neighbours changes by over 0.3 Å. Any band still running 120 minutes into the search is stopped, and so is any relaxation at 180 minutes.", "Fixed settings of the denser bands in PET-MAD: up to 12 hops that still have no saddle, and may decide the easiest path or the barrier that was asked for, get such bands from two starts, and keep the lower. Those have 7 to 35 images between their ends, whatever number the run has set, and springs of 5 eV/Å². FIRE moves them whole for up to 250 steps, and only then do their top images climb, by BFGS. They are given up 220 minutes into the search, and in this potential the search's other two limits on time are 180 minutes longer than usual.", "Fixed settings of DFT's correction of a hop: it takes up to 10 quasi-Newton steps, which start from the potential's force constants and move no atom over 0.2 Å. They end once the next is predicted to change the energy by under 0.02 eV, or 0.06 after the last that is allowed, and that change is added. A saddle whose first forces reach 0.15 eV/Å (rms) is also tested by a step off it, if any step is left.", "The values leave out spin–orbit coupling."], "values": {"barrier_eV": 1.04, "path_crosses_the_crystal": "in the ab plane", "hops_calculated_in_DFT": [{"between": "Pd2 and Pd2", "length_Å": 2.91, "saddle_above_the_lowest_form_eV": 1.04}], "neighbours_of_the_moving_atom": {"at_the_limiting_saddle": "2 Ga at 2.49 Å and 2 La at 2.76 Å", "nearest_other_atom_there": "Pd at 3.47 Å", "nearest_Ga_there_had_they_not_moved": "2.28 Å", "nearest_Ga_when_it_is_on_its_lattice_site": "3 at 2.70 Å"}, "size_correction_in_the_barrier_eV": -0.01, "by_the_learned_potential_alone": {"barrier_eV": 0.99, "energies_along_the_limiting_hop_without_size_correction_eV": [0.31, 0.5, 0.84, 1.0, 0.83, 0.5, 0.31], "limiting_hop_bows_by_Å": 0.0}}, "structure": {"cell": {"a": 4.553, "c": 9.538}, "sites": [["La", "2d", "1/3", "2/3", 0.2459], ["Pd", "2d", "1/3", "2/3", 0.5778], ["Pd", "2d", "1/3", "2/3", 0.9342], ["Ga", "1a", 0, 0, 0], ["Sn", "1b", 0, 0, 0.5]], "relaxed_in": "r²SCAN", "starting_structure": "a calculated one from the Open Quantum Materials Database"}, "ground_state": {"method": "r²SCAN", "program": "dft", "energy_above_hull_meV_per_atom": 48, "magnetic_order": "none"}, "notes_on_the_results": {"notes": ["As the potential relaxes it, without DFT, the vacancy is lowest at Pd1. It is 0.32 eV higher at Pd2.", "The search found no way from Pd1 onto the endless path that is as low as the path itself, whose forms lie about 0.3 eV or more above that one. That difference is part of the barrier, which therefore suits vacancies that have had time to settle among their forms. One that is already on the path moves more easily. Only hops between Pd's own sites were tried, though in an alloy a path through another element's may be lower.", "On the potential's vacancy and saddle, r²SCAN found forces of 0.04 eV/Å (rms). Relaxing them in r²SCAN moved atoms by up to 0.05 Å. That took 1 step for the vacancy and 1 step for the saddle.", "Of 5 candidate hops, the potential has a finished band for each. With no correction for the cell's size, it has the limiting hop's top at 1.00 eV. The lowest hops that this calculation left to the potential are one from Pd1 to Pd1, of 4.55 Å along a, with its top at 1.20 eV by a path that bows 2.4 Å; one from Pd1 to Pd1, of 3.02 Å along ⟨−2 2 1⟩, at 1.27 eV; one from Pd2 to Pd2, of 4.55 Å along a, at 1.48 eV by a path that bows 2.3 Å.", "No barrier is given for all three directions, since the lowest path that was found between Pd's own sites needs a hop of 3.40 Å, while Ga's lie 2.70 Å from them, so that a cycle of jumps through those, which isn't tried, may be lower.", "In the supercell the potential has 1.00 eV for the saddle that limits its own easiest path, and on the same structures, with no atom moved, a second potential, PET-OMat, has 1.12 eV."]}, "run_times": {"this_property": ["The learned potential PET-MAD, relaxations and nudged elastic bands for a vacancy's hops, then single points of the smaller cell in PET-OMat (71 atoms, at least 5 paths, minima and saddles relaxed again with 287 atoms): 11 min on 16 vCPUs (AMD EPYC).", "The learned potential PET-MAD, finite-difference Hessian to precondition DFT's steps, 2 runs (71 atoms): 77 to 78 s each on 4 vCPUs (AMD EPYC).", "r²SCAN single point, 4 runs (71 atoms, 50 k-points): 1.9 to 3.4 min each on 16 vCPUs, summing to 9.5 min.", "Together these used 5.5 vCPU-hours."]}}